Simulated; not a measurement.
{"formula": "AlN", "space_group": "Fm-3m", "property": "elastic stiffness", "method": {"name": "r²SCAN, from the stresses under strains of about 1% with the atoms relaxed, at 0 K", "program": "dft", "known_error": "In our tests of r²SCAN on semiconductors and insulators without moments, the bulk modulus was typically 6% from the measured one (167 crystals), and the shear modulus 4%, mostly too high (57)."}, "notes": ["The constants are the independent ones, in Voigt's notation.", "The first three moduli are a polycrystal's, as Hill's means of Reuss's and Voigt's bounds, and they give the sound speeds and the Debye temperature. The hydrostatic bulk modulus is a single crystal's, in the limit of zero pressure. The minimum conductivity is Cahill's estimate of what vibrations alone would carry in the same solid fully disordered, at high temperature, and isn't the crystal's.", "An elastically stable crystal can still have unstable vibrations.", "The remaining notes are on the crystal's structure and ground state.", "A real form can lie above another if it is made at high pressure or temperature. DFT can also misrank two forms, as r²SCAN puts rutile above anatase, and hcp Co above bcc.", "The gap in r²SCAN is typically 20 to 30% too narrow, by our tests."], "caution": "The crystal's structure or ground state is in some doubt; see the notes after the results.", "structure": {"cell": {"a": 4.038}, "sites": [["Al", "4a", 0, 0, 0], ["N", "4b", 0.5, 0.5, 0.5]], "relaxed_in": "r²SCAN", "starting_structure": "a calculated one from the Materials Project"}, "values": {"bulk_modulus_GPa": 276, "shear_modulus_GPa": 240, "young_modulus_GPa": 558, "poisson_ratio": 0.16, "elastically_stable": true, "elastic_constants_GPa": {"C11": 468, "C12": 181, "C44": 339}, "density_g_per_cm3": 4.14, "hydrostatic_bulk_modulus_GPa": 276, "bulk_modulus_bounds_GPa": [276, 276], "shear_modulus_bounds_GPa": [219, 260], "universal_anisotropy_index": 0.94, "bulk_over_shear_modulus": 1.15, "young_moduli_along_x_y_z_GPa": [367, 367, 367], "linear_compressibilities_along_x_y_z_per_TPa": [1.21, 1.21, 1.21], "longitudinal_sound_speed_km_per_s": 12.0, "transverse_sound_speed_km_per_s": 7.61, "mean_sound_speed_km_per_s": 8.37, "debye_temperature_K": 1235, "minimum_lattice_thermal_conductivity_W_per_m_K": 3.7}, "measured": ["The measured hardness is about 30 GPa, a Knoop hardness, under loads of 25–50 g, by indentation (Schwarz et al., High Pressure Research, 2013).", "A hardness depends on the load, and on the sample's defects and grain size.", "Measured on AlN (P63mc): Debye temperature 950 K.", "Measured on AlN (P63mc): Debye temperature 1150 K (298 K).", "Measured on AlN (P63mc): Poisson's ratio 0.245 (ceramic, hot pressed, nearly 100% dense).", "Measured on AlN (P63mc): Poisson's ratio 0.24 (ceramic).", "Measured on AlN (P63mc): Poisson's ratio 0.24 (ceramic, substrate material).", "Measured on AlN (P63mc): Young's modulus 345 GPa (298 K).", "Measured on AlN (P63mc): Young's modulus 310 GPa (ceramic, 99.8% pure).", "Measured on AlN (hexagonal, P63mc): Young's modulus 350 GPa (ceramic, approximate).", "Measured: bulk modulus 221 GPa (rock-salt, high-pressure phase, zero-pressure value, energy-dispersive XRD).", "Measured: bulk modulus 304 GPa (shock compression equation of state).", "Measured: bulk modulus 295 GPa (powder, diamond anvil cell equation of state).", "Measured on AlN (P63mc): density 3.25 g/cm³ (ceramic).", "Measured on AlN (point group 6mm, P63mc): density 3.26 g/cm³.", "Measured on AlN (P63mc): density 3.3 g/cm³ (ceramic, AlN > 97%).", "Measured on AlN (P63mc): longitudinal speed of sound 10.4 km/s.", "Measured on AlN (P63mc): mean speed of sound 7.092 km/s (single crystal, average of measured single-crystal elastic constants).", "Measured on AlN (P63mc): shear modulus 130 GPa.", "Measured on AlN (P63mc): shear modulus 137 GPa (ceramic, 298 K, hot-pressed).", "Measured on AlN (P63mc): transverse speed of sound 6360 m/s, or 6.36 km/s.", "Measured on AlN (wurtzite, P63mc): transverse speed of sound 6333 m/s.", "Measured on AlN (P63mc): transverse speed of sound 6.27 km/s (typical polycrystalline ceramic, density 3.23 g/cm3)."], "ground_state": {"method": "r²SCAN", "program": "dft", "energy_above_hull_meV_per_atom": 169, "magnetic_order": "none"}, "notes_on_the_results": {"notes": ["The remaining notes are on the crystal's structure and ground state.", "The crystal lies 169 meV per atom above another structure of this formula, a measured one (COD 9008860) in space group P6_3mc."]}, "run_times": {"this_property": ["r²SCAN relaxation in a fixed cell for the elastic constants, 2 runs (2 atoms, 10×10×10 k-mesh, 1 step): 3 s each on 4 vCPUs."]}}